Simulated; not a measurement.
{"formula": "ZrNb3Ru4", "space_group": "Pmmm", "property": "relaxed structure and formation energy", "method": {"name": "r²SCAN", "program": "dft", "known_error": "On alloys and other crystals with few anions or none in our tests, it missed measured formation enthalpies by 0.05 eV per atom and volumes by 1.5% on average. Its competing phases and elements may have used any of our builds. Put on one zero, their energies agreed within 0.13 meV per atom in nine of ten, but about one magnetic run in fifty ended in another state."}, "notes": ["A learned potential took the relaxation's first steps, and DFT finished it. No distortion of lower symmetry was looked for, except any that an order of spins or orbitals brings, so the crystal may be unstable against one.", "The hull is built from a list of measured and predicted phases of these elements, in the same method. Most of those were relaxed by a learned potential and then loosely by DFT, which in a few left the potential's cell as it was.", "In our tests the cohesive energies of 22 transition metals missed by 0.4 eV per atom on average, and a compound carries its elements' errors in proportion.", "The states at the Fermi level are averaged over about 0.1 eV.", "A label such as Nb1 counts that element's sites, in the structure's order.", "The formation energy is relative to ω-Zr (lower in r²SCAN than its usual form), bcc Nb and hcp Ru.", "Our list of phases has no other structure of this formula, so none was compared.", "The calculation leaves out spin–orbit coupling, which is strong on Ru, and can change or remove the moments, and with them the order and any gap."], "caution": "Some of these results are doubtful; see the notes after them.", "structure": {"cell": {"a": 3.164, "b": 4.527, "c": 9.041}, "sites": [["Zr", "1a", 0, 0, 0], ["Nb", "1c", 0, 0, 0.5], ["Nb", "2r", 0, 0.5, 0.254], ["Ru", "1f", 0.5, 0.5, 0], ["Ru", "1h", 0.5, 0.5, 0.5], ["Ru", "2s", 0.5, 0, 0.2571]], "relaxed_in": "r²SCAN", "before_relaxation": {"source": "a calculated one from the Alexandria database", "space_group": "Pmmm", "cell": {"a": 3.363, "b": 4.436, "c": 8.839}, "sites": [["Zr", "1a", 0, 0, 0], ["Nb", "1c", 0, 0, 0.5], ["Nb", "2r", 0, 0.5, 0.2588], ["Ru", "1f", 0.5, 0.5, 0], ["Ru", "1h", 0.5, 0.5, 0.5], ["Ru", "2s", 0.5, 0, 0.2545]]}}, "values": {"formation_energy_eV_per_atom": -0.33, "energy_above_hull_meV_per_atom": 81, "cohesive_energy_eV_per_atom": 6.6, "band_gap_eV": 0.0, "states_at_fermi_level_per_eV_per_atom": 1.05, "unenhanced_sommerfeld_coefficient_mJ_per_K2_per_mol_of_atoms": 2.46, "density_g_per_cm3": 9.93, "volume_Å3_per_atom": 16.19, "magnetic_order": "ferromagnetic", "kind_of_order_is_decided_in_this_method": true, "net_moment_μB_per_formula_unit": 1.43, "dimensions_of_bonding": 3, "is_polar": false, "nearest_neighbours_Å": {"Nb–Ru": 2.71, "Zr–Ru": 2.76}, "neighbours": {"Zr": "8 Ru (4 at 2.76 and 4 at 2.81 Å), 2 Zr at 3.16 Å and 4 Nb at 3.22 Å", "Nb1": "8 Ru (4 at 2.71 and 4 at 2.76 Å) and 6 Nb (2 at 3.16 and 4 at 3.17 Å)", "Nb2": "8 Ru (2 at 2.73, 4 at 2.76 and 2 at 2.79 Å), 4 Nb (2 at 3.16 and 2 at 3.17 Å) and 2 Zr at 3.22 Å", "Ru1": "4 Zr at 2.76 Å, 4 Nb at 2.79 Å and 6 Ru (2 at 3.16 and 4 at 3.24 Å)", "Ru2": "8 Nb (4 at 2.73 and 4 at 2.76 Å) and 6 Ru (4 at 3.15 and 2 at 3.16 Å)", "Ru3": "6 Nb (2 at 2.71 and 4 at 2.76 Å), 2 Zr at 2.81 Å and 6 Ru (2 at 3.15, 2 at 3.16 and 2 at 3.24 Å)"}, "lowest_mixture_of_other_formulas": [{"formula": "NbRu", "space_group": "Immm", "share_of_atoms": 0.75, "formation_energy_eV_per_atom": -0.309, "structure_is_by_analogy": true}, {"formula": "ZrRu", "space_group": "Pm-3m", "share_of_atoms": 0.25, "formation_energy_eV_per_atom": -0.72, "structure_is_from": "the Materials Project"}], "energy_above_that_mixture_meV_per_atom": 81}, "notes_on_the_results": {"notes": ["DFT often gives a metal weak moments that the real one lacks, so this one's may not be real."]}, "run_times": {"relaxation_and_ground_state": ["The learned potential PET-MAD, first guess at the structure, which DFT may not use (8 atoms): 10 s on 4 vCPUs (AMD EPYC).", "r²SCAN single point, 10 runs (8 atoms): from 6 s (252 k-points, light settings) to 17 s (252 k-points, spin-polarised, light settings) on 4 vCPUs (AMD EPYC), summing to 1.9 min.", "r²SCAN single point, 9 runs (spin-polarised): from 11 s (16 atoms, 120 k-points, light settings) to 48 s (16 atoms, 126 k-points, light settings) on 16 vCPUs, summing to 3.9 min.", "r²SCAN relaxation, 3 runs (spin-polarised): from 16 s (8 atoms, 288 k-points, 6 steps) to 72 s (16 atoms, 320 k-points, 6 steps) on 16 vCPUs (AMD EPYC), summing to 2.4 min.", "r²SCAN single point, 9 runs (16 atoms, spin-polarised, light settings): from 23 s (126 k-points) to 81 s (135 k-points) on 16 vCPUs, summing to 9.3 min.", "r²SCAN single point (8 atoms, 252 k-points, spin-polarised, light settings): 2.3 min on 4 vCPUs (AMD EPYC).", "r²SCAN single point with band energies (8 atoms, 640 k-points, bands at 296 k-points, spin-polarised): 21 s on 16 vCPUs (AMD EPYC).", "Together these used 4.5 vCPU-hours."]}}